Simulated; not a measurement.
{"property": "XPS core-level shifts at a defect", "host": "bulk hexagonal BN", "formula": "BN", "space_group": "P6_3/mmc", "defect": "Al on a site of B next to B on a site of N", "symbol": "Al_B–B_N(-2)", "charge": -2, "series": ["Core-level shifts of Al in bulk hexagonal BN", "Core-level shifts of the host's atoms around a guest on a site of B next to B on a site of N in bulk hexagonal BN"], "method": "Every value is calculated by DFT, and not measured, in the plane-wave PAW program VASP 6.6.1. The cell has 168 sites, on the measured lattice (Wyckoff, Crystal Structures, volume 1, 1963), with one mean-value k-point, a cutoff of 410 eV and the PAW files Al_GW, B_GW and N. The start is the lowest state of this charge in an earlier search of many sites, shapes and spins, in r²SCAN and HSE06. Its relaxation is in the meta-GGA r²SCAN, as a closed shell. That state's bonds, charges and core levels are used to choose at most three atoms, within 5.5 Å of the defect. On that structure, r²SCAN, the screened hybrid HSE06 and the GGA PBEsol give each one's binding energy as the difference of two total energies (ΔSCF), without and with a whole core hole. Its electron leaves the cell, the valence electrons relax, and the atoms and the other core electrons are held. The hole has no spin, and there is no spin–orbit coupling. Such an energy holds a constant of the PAW file, so only its shift is given, from a reference in the same supercell. Our own code aligns each cell with the perfect one by its far atoms' core levels, and takes out the potential of a charged defect's images, as Kumagai and Oba's point charges (Phys. Rev. B 89, 195205) in the crystal's calculated static permittivity. Bader charges are from critic2, with the smooth valence density summed in the whole density's basins, so they can differ from all-electron ones. The warm-ups start from neutral atoms' density, which in a charged cell draws a harmless warning from VASP's mixer (BRMIX).", "definitions": "A positive shift is to a higher binding energy. It's that between two peaks of one sample, with one Fermi level, in the limit of few defects. A defect that moves the Fermi level also moves all the peaks together, which isn't counted. A charged defect's own potential is counted, with no screening by free carriers or by a nearby defect of the other sign. The initial-state part is from the Kohn–Sham core level in the ground state, and the screening part is the rest, which is negative where the electrons screen the hole better than at the reference. The final state is the one that an SCF with a closed shell reached, and there are no satellites, widths or intensities. Few atoms lie beside a dilute defect, so a shift doesn't show that its peak could be seen. A small v is a vacancy.", "lab_check": "This method missed its lab check, whose mark was a mean miss of 25%. On 36 shifts of a host's atom with one or two known bonds changed, r²SCAN's mean miss was 0.63 eV, or 56% of the measured shifts' mean size (59% in HSE06 and 52% in PBEsol). Of the 34 that were measured at 0.3 eV or more, it gave 33 the right sign and 1 almost no shift, but it gave the smaller shift of Si–H in silicon the wrong sign. All are lines of O, C, Si, Ge or As, so no metal's line was checked, and none was measured at a lone defect in a bulk crystal. They are of the same bond at a surface, at an interface or in a film, where its strain, screening and charge differ. Our shift was too large in 13 of the 14 where our defect was charged (mostly O–H), and too small in 15 of the 22 where it was neutral. On 6 shifts between two forms of a guest, mostly in heavily doped or implanted samples, r²SCAN's mean miss was 2.55 eV (89%), with every sign right. Most of that miss is from two shifts in SiO₂ between forms of opposite charge, which it made about 2.5 times too large.", "known_error": "In our tests in r²SCAN, a cell about twice as large moved 35 shifts at 16 charged defects by a mean 0.02 eV (1.5% of their mean size) and at most 0.08, and 12 shifts at 6 neutral ones by a mean 0.04 eV (6%) and at most 0.15, at a deep defect in silicon. A cutoff of 600 eV with harder PAW files for the light elements moved 20 shifts by a mean 0.01 eV (0.7%). Like atoms' core levels in the perfect cells differ by up to 0.04 eV, and mostly by under 0.01, so a shift of under 0.1 eV means little. Searching 61 defects again, with three times the random moves, found a lower state at 7 of their 183 stable charges (4%).", "notes": ["In our tests on a few gas molecules, the frozen core of this PAW file for Al put two Al 2p shifts a mean 0.15 eV (12%) off all-electron ΔSCF's in PySCF.", "In our test on one pair of gas molecules, the frozen core of this PAW file for B made the B 1s shift 7% larger than all-electron ΔSCF's in PySCF."], "lines": [{"line": "Al 2p", "atom": "Al2", "which": "the defect's own Al", "neighbours_in_r²SCAN": "2 N at 1.77 Å and 1 B at 1.88 Å", "Bader_charge_in_r²SCAN_e": 2.29, "against": "the line of Al_B(0) in the same crystal", "shift_eV": {"r²SCAN": -2.54, "HSE06": -2.54, "PBEsol": -2.39}, "agreement_between_methods": "The three methods agree on the sign. They span 0.15 eV, or 6% of their mean size.", "parts_in_r²SCAN_eV": {"initial_state": -2.05, "screening": -0.49}, "alignment_and_images_included_in_r²SCAN_eV": -1.38, "reference_sites_in_r²SCAN": [{"neighbours": "4 N at 1.75 to 2.09 Å", "Bader_charge_e": 2.4}]}, {"line": "B 1s", "atom": "B1", "which": "part of the defect itself, on no site of B's own or sharing one", "neighbours_in_r²SCAN": "3 B at 1.60 to 1.79 Å and 1 Al at 1.88 Å", "Bader_charge_in_r²SCAN_e": -0.23, "against": "the line of B in the perfect crystal", "shift_eV": {"r²SCAN": -7.86, "HSE06": -7.93, "PBEsol": -7.21}, "agreement_between_methods": "The three methods agree on the sign. They span 0.72 eV, or 9% of their mean size.", "parts_in_r²SCAN_eV": {"initial_state": -6.62, "screening": -1.24}, "alignment_and_images_included_in_r²SCAN_eV": -1.29, "reference_sites_in_r²SCAN": [{"neighbours": "3 N at 1.45 Å", "Bader_charge_e": 2.22}]}, {"line": "N 1s", "atom": "N5", "which": "the N whose bonds the defect changes most, or one of several such, which is on or near a site of its own, 1.8 Å from the nearest part of the defect", "neighbours_in_r²SCAN": "2 B at 1.41 Å and 1 Al at 1.77 Å", "Bader_charge_in_r²SCAN_e": -2.26, "against": "the line of N in the perfect crystal", "shift_eV": {"r²SCAN": -2.79, "HSE06": -2.82, "PBEsol": -2.72}, "agreement_between_methods": "The three methods agree on the sign. They span 0.10 eV, or 4% of their mean size.", "parts_in_r²SCAN_eV": {"initial_state": -2.69, "screening": -0.1}, "alignment_and_images_included_in_r²SCAN_eV": -1.26, "reference_sites_in_r²SCAN": [{"neighbours": "3 B at 1.45 Å", "Bader_charge_e": -2.22}]}], "structure_in_r²SCAN": {"shape": "One B lies between the sites, with 3 B at 1.60 to 1.79 Å and 1 Al at 1.88 Å. One Al lies 0.87 Å from a 3-fold site of B, with 2 N at 1.77 Å and 1 B at 1.88 Å. A 3-fold site of N is empty, 1.40 Å from the B and 1.47 Å from the Al. Those two atoms are 1.88 Å apart.", "largest_force_eV_per_Å": 0.03, "triplet_above_the_closed_shell_at_this_structure_and_k_point_eV": 2.21, "nearest_and_most_shifted_atoms": {"columns": "atom, x, y and z (Å from the defect's middle), Bader charge (e), and initial-state shift (eV; Al 2p, B 1s and N 1s) from its own site in the perfect crystal, or for one of the defect's own atoms from its reference", "rows": ["B1 0.000 0.820 0.559 -0.23 -6.62", "Al2 0.001 -1.014 0.137 +2.29 -2.05", "B3 -1.292 1.138 -0.333 +0.87 -2.96", "B4 1.294 1.138 -0.331 +0.87 -2.96", "N5 -1.388 -1.926 -0.477 -2.26 -2.69", "N6 1.392 -1.926 -0.473 -2.26 -2.68", "B7 -0.001 0.205 2.238 +1.71 -2.31", "N8 -0.001 -1.353 2.479 -2.27 -1.56", "N9 -2.541 0.316 -0.552 -2.23 -1.86", "N10 2.544 0.317 -0.550 -2.23 -1.86", "N11 1.274 2.491 -0.964 -2.22 -2.03", "N12 -1.271 2.491 -0.966 -2.22 -2.03", "N13 1.271 0.851 2.837 -2.20 -2.34", "N14 -1.274 0.851 2.836 -2.20 -2.34", "B15 -2.564 -1.144 -0.572 +2.21 -1.83", "B16 2.567 -1.143 -0.570 +2.21 -1.83"]}, "references": {"Al_B(0)": "One Al lies 0.96 Å from a 3-fold site of B, with 4 N at 1.75 to 2.09 Å."}, "primitive_cell_Å": ["2.5040 0.0000 0.0000", "-1.2520 2.1685 0.0000", "0.0000 0.0000 6.6610"], "supercell_matrix": [[-2, 3, -1], [-2, 3, 1], [5, 3, -1]], "nearest_image_Å": 12.8}, "run_times": ["r²SCAN relaxation in VASP, with core levels and a triplet's single point, 2 runs (168 atoms): 542 to 868 s each on 16 vCPUs (AMD EPYC, Intel Xeon).", "r²SCAN relaxation of the perfect cell in VASP, with core levels (168 atoms): 107 s on 16 vCPUs (AMD EPYC).", "r²SCAN single point in VASP, and its Bader charges in critic2, 3 runs (168 atoms): 148 to 213 s each on 16 vCPUs (AMD EPYC, Intel Xeon).", "r²SCAN single points without a core hole and with each, in VASP, from a semilocal warm-up, 4 runs (168 atoms): 262 to 498 s each on 16 vCPUs (AMD EPYC, Intel Xeon).", "HSE06 single point without a core hole, in VASP, from a semilocal warm-up, 3 runs (168 atoms): 372 to 569 s each on 16 vCPUs (AMD EPYC, Intel Xeon).", "HSE06 single point with a core hole, in VASP, from a semilocal warm-up, 6 runs (168 atoms): 360 to 501 s each on 16 vCPUs (AMD EPYC, Intel Xeon).", "PBEsol single points without a core hole and with each, in VASP, from a semilocal warm-up, 4 runs (168 atoms): 113 to 267 s each on 16 vCPUs (AMD EPYC).", "PBEsol single point without a core hole, in VASP, from a semilocal warm-up (168 atoms): 57 s on 16 vCPUs (AMD EPYC)."]}